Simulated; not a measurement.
{"material": "amorphous SiO₂/largely crystalline HfO₂ with an oxide layer of 75% W and 25% Nb", "family": "dipole layers between amorphous silica and largely crystalline hafnia", "design": {"dopant": "W", "codopant": "Nb", "share": 25}, "added_cations_1e14_per_cm2": {"Nb": 1.81, "W": 5.44}, "method": "Learned potentials made this structure. NEP89 quenched the two films, and PET-MAD relaxed them, and then, with every mass set to 25 u, melted the middle of the stack at 5000 K, held it at 3200 K for 4.5 ps, cooled it to 1400 K in 9 ps and then to 100 K, and relaxed it. r²SCAN at 500 eV (PAW, Γ point, dipole correction) then relaxed it for up to 12 steps, towards 0.12 eV/Å. Atoms tagged 0 stayed where the potentials put them, and those tagged 2 moved as one body. The undoped stacks' and crystalline oxides' values were calculated beforehand in the DFT code, with the same PAW files. A threshold shift is the vacuum step of a blank, which is the same stack with a layer of HfO₂, less this stack's.", "check_against_measurements": "This method missed its check: for six elements, differences between mean shifts were 0.32 V off, where 0.25 was allowed and predicting no change gives 0.44. That supports a large change's direction, and not its size. The other quantities are unchecked. No measured shift was compared for Nb. No measured shift was compared for W.", "limits": "There is no silicon channel, gate metal or fixed charge, and the layer was put at the interface by hand. The potentials have no explicit long-range electrostatics. PET-MAD's energies favour large dipoles more than r²SCAN's do, so it probably exaggerates differences between layers. The slab's free faces can set its gap. The melt's height is fixed by an assumed volume for each oxide, which the added thickness mostly repeats.", "note": "This is one small glass. Its step scatters from glass to glass by 0.6 to 1.2 V, depending on the layer, so only the mean of many is a prediction. A state's shares are as the DFT code divides it among the atoms, and another division would give other shares.", "zero_of_the_shifts": "The blank only adds HfO₂ to HfO₂, which should shift nothing, yet its vacuum step lies 0.26 ± 0.05 V from that of the stack with no layer, for an unknown cause. So the zero of these shifts is unsure by about that much, and those from the blank were mostly more negative than the measured ones. This layer's mean shift is negative from the blank and positive from the stack with no layer, so the calculation doesn't show which way it moves a threshold.", "threshold_shift_of_all_cells_V": {"mean": -0.154, "standard_error": 0.077, "cells": 127, "mean_from_the_stack_with_no_layer": 0.11}, "r2SCAN": {"vacuum_step_hafnia_less_silica_eV": -1.602, "slab_gap_eV": 3.079, "highest_filled_state_shares": {"O": 0.94, "Si": 0.0, "Hf": 0.05, "W": 0.0, "Nb": 0.01}, "lowest_empty_state_shares": {"O": 0.35, "Si": 0.0, "Hf": 0.05, "W": 0.48, "Nb": 0.12}, "threshold_shift_V": -0.038, "largest_force_left_eV_per_angstrom": 0.243, "dopants": {"Nb": {"effective_coordination_number": 4.78, "oxygen_bond_angstrom": 1.931, "share_of_its_oxygens_on_Si": 0.18, "share_of_its_oxygens_on_Hf": 0.55}, "W": {"effective_coordination_number": 4.22, "oxygen_bond_angstrom": 1.808, "share_of_its_oxygens_on_Si": 0.07, "share_of_its_oxygens_on_Hf": 0.74}}, "Si_O_Si_bridges": 45, "oxygens_on_one_Si": 6, "O_O_bonds": 0}, "HSE06_on_that_structure": {"vacuum_step_hafnia_less_silica_eV": -1.696, "slab_gap_eV": 4.176}, "structure_from_the_learned_potentials": {"cell_angstrom": [10.5, 10.5, 30.0], "elements": "O O Si O Si O Si O O O O Si O Si O O Si O O O O O O Si O O O O Si O O O Si Si Si O O Si O O Si O Si O O Si Si O O Si O Si Si O Si Si O O O O O O O O O O O Si O O Si Si O O Hf Hf O O O Hf Hf O O O O Hf Hf O Hf O Hf Hf O O O O O O O Hf Hf O O O O O O O O O Hf Hf O O O Hf Hf O O Hf O Hf O O O O Hf O Hf Hf O Hf Hf O O O O O Hf O Hf O O O O O W O O O O O O O O O Nb W O O O O O O O O W O W O O Nb W O W", "tags": "0000110011101101010100000011000010000101101100111010111101000110010010101112212211121221222121112122111121111221121212222122211122211222121212211111111111111111111111111111111", "positions_angstrom": [[2.664, 7.051, 7.268], [5.564, 3.476, 7.739], [6.219, 0.589, 6.769], [2.446, 10.055, 8.679], [4.152, 4.015, 11.57], [4.087, 0.146, 11.719], [6.163, 3.412, 6.239], [1.375, 8.033, 5.235], [5.148, 8.133, 11.69], [6.655, 6.662, 9.937], [4.917, 1.734, 19.344], [8.824, 4.387, 7.057], [4.85, 5.492, 11.699], [5.29, 1.254, 11.83], [7.292, 1.156, 7.881], [0.879, 5.402, 10.179], [5.41, 6.345, 5.745], [4.065, 7.019, 9.648], [6.736, 7.254, 5.436], [0.132, 9.967, 10.13], [0.376, 8.959, 7.487], [8.032, 5.595, 7.737], [9.531, 3.603, 8.297], [0.558, 3.048, 8.319], [3.46, 4.846, 8.318], [6.916, 9.828, 6.035], [4.756, 2.741, 12.418], [5.95, 1.281, 10.337], [0.179, 8.973, 5.888], [4.008, 6.889, 5.051], [3.392, 2.081, 8.34], [5.607, 4.732, 5.422], [1.11, 4.022, 10.96], [7.649, 8.38, 6.227], [3.836, 6.4, 8.195], [9.908, 4.815, 5.916], [5.872, 1.86, 5.772], [9.379, 10.316, 11.106], [5.21, 6.528, 7.344], [1.276, 7.81, 9.6], [9.001, 2.678, 11.614], [7.77, 8.082, 7.837], [5.233, 6.809, 10.764], [9.242, 6.932, 9.734], [9.162, 8.438, 5.589], [3.307, 0.58, 7.717], [7.885, 6.805, 8.842], [9.649, 1.219, 11.884], [10.235, 3.724, 11.777], [0.934, 4.253, 5.811], [2.523, 4.056, 11.763], [4.21, 3.451, 8.603], [7.372, 1.242, 9.546], [6.442, 5.1, 14.522], [1.048, 9.261, 8.944], [4.111, 9.164, 12.433], [0.987, 2.714, 5.189], [4.598, 3.518, 10.125], [1.383, 4.032, 7.34], [1.86, 5.415, 5.178], [4.829, 0.07, 7.465], [1.164, 2.885, 9.794], [8.21, 2.51, 10.189], [2.594, 0.757, 6.262], [7.766, 3.491, 6.257], [6.195, 0.737, 13.061], [0.278, 0.039, 5.382], [2.464, 6.873, 5.648], [4.508, 9.347, 13.993], [0.528, 1.597, 7.571], [0.235, 6.861, 10.387], [1.073, 1.298, 6.041], [5.068, 7.006, 21.232], [0.215, 7.207, 11.965], [9.475, 7.95, 17.463], [2.566, 8.648, 24.528], [1.096, 8.651, 23.134], [9.065, 6.072, 16.784], [9.066, 8.659, 22.927], [2.568, 1.646, 24.527], [9.047, 0.935, 17.031], [3.271, 1.188, 15.17], [1.596, 9.451, 14.88], [1.42, 10.4, 24.949], [0.874, 4.275, 16.636], [2.567, 5.144, 24.525], [10.484, 3.398, 23.412], [7.701, 6.861, 21.045], [7.821, 5.15, 24.512], [3.865, 6.897, 24.898], [5.23, 6.899, 23.422], [9.126, 1.49, 20.784], [3.864, 10.398, 24.903], [10.472, 8.506, 19.3], [6.194, 6.885, 17.682], [6.911, 8.201, 14.048], [9.067, 1.649, 22.93], [7.481, 0.341, 17.979], [1.099, 5.147, 23.129], [5.228, 10.398, 23.425], [3.745, 8.636, 20.808], [10.32, 9.85, 17.122], [2.52, 0.032, 20.475], [2.779, 5.719, 18.645], [3.812, 8.652, 22.942], [3.903, 7.344, 16.386], [5.575, 9.825, 16.317], [2.539, 3.45, 20.685], [9.88, 3.349, 21.259], [6.342, 8.65, 23.129], [5.231, 3.398, 23.422], [3.451, 5.261, 20.795], [8.814, 3.906, 15.297], [6.344, 1.647, 23.135], [7.846, 10.232, 20.771], [10.486, 6.899, 23.411], [5.203, 0.567, 14.846], [9.117, 6.902, 24.88], [6.674, 10.397, 24.947], [7.819, 8.65, 24.514], [9.07, 5.151, 22.927], [5.951, 7.96, 15.992], [1.42, 3.399, 24.949], [9.116, 10.402, 24.89], [3.816, 1.646, 22.941], [10.357, 10.336, 21.234], [0.968, 10.198, 19.199], [10.231, 6.853, 21.336], [7.822, 1.648, 24.518], [10.482, 10.402, 23.415], [3.864, 3.394, 24.898], [6.299, 0.17, 19.58], [3.589, 1.779, 20.877], [6.344, 5.15, 23.128], [6.675, 3.402, 24.943], [1.423, 6.896, 24.943], [2.577, 7.017, 21.026], [9.115, 3.4, 24.883], [9.057, 8.494, 20.793], [3.816, 5.145, 22.942], [9.178, 5.224, 20.805], [1.098, 1.65, 23.133], [6.676, 6.901, 24.942], [4.968, 10.458, 21.322], [5.056, 3.384, 21.273], [7.315, 2.159, 20.105], [7.325, 3.622, 14.435], [7.51, 4.744, 19.709], [5.122, 5.228, 19.55], [10.096, 1.149, 19.012], [1.949, 6.464, 14.181], [8.119, 10.402, 10.096], [6.385, 2.292, 15.23], [8.093, 7.949, 18.974], [10.155, 5.034, 19.01], [8.954, 2.895, 17.54], [6.37, 6.932, 19.575], [2.632, 7.151, 17.643], [2.781, 8.521, 18.808], [8.968, 9.381, 12.418], [0.388, 1.515, 15.676], [6.039, 3.425, 17.787], [5.483, 8.729, 19.488], [7.985, 8.472, 16.192], [7.882, 3.185, 12.7], [2.59, 8.604, 12.381], [1.761, 0.44, 15.861], [8.48, 0.188, 15.008], [9.82, 4.491, 17.295], [0.99, 7.294, 17.001], [2.19, 0.354, 17.604], [1.235, 7.838, 13.49], [6.095, 3.516, 19.481], [9.916, 8.043, 14.52], [8.468, 9.061, 14.231]]}, "structure_after_r2SCAN": {"cell_angstrom": [10.5, 10.5, 30.0], "elements": "O O Si O Si O Si O O O O Si O Si O O Si O O O O O O Si O O O O Si O O O Si Si Si O O Si O O Si O Si O O Si Si O O Si O Si Si O Si Si O O O O O O O O O O O Si O O Si Si O O Hf Hf O O O Hf Hf O O O O Hf Hf O Hf O Hf Hf O O O O O O O Hf Hf O O O O O O O O O Hf Hf O O O Hf Hf O O Hf O Hf O O O O Hf O Hf Hf O Hf Hf O O O O O Hf O Hf O O O O O W O O O O O O O O O Nb W O O O O O O O O W O W O O Nb W O W", "tags": "0000110011101101010100000011000010000101101100111010111101000110010010101112212211121221222121112122111121111221121212222122211122211222121212211111111111111111111111111111111", "positions_angstrom": [[2.664, 7.051, 7.268], [5.564, 3.476, 7.739], [6.219, 0.589, 6.769], [2.446, 10.055, 8.679], [4.195, 4.02, 11.564], [4.172, 0.153, 11.638], [6.163, 3.412, 6.239], [1.375, 8.033, 5.235], [5.371, 8.159, 11.516], [6.704, 6.558, 9.889], [5.683, 1.292, 19.032], [8.824, 4.387, 7.057], [4.91, 5.496, 11.709], [5.36, 1.27, 11.774], [7.292, 1.156, 7.881], [0.922, 5.348, 10.03], [5.41, 6.345, 5.745], [4.089, 6.987, 9.655], [6.736, 7.254, 5.436], [0.186, 10.066, 10.066], [0.376, 8.959, 7.487], [8.032, 5.595, 7.737], [9.531, 3.603, 8.297], [0.558, 3.048, 8.319], [3.46, 4.846, 8.318], [6.916, 9.828, 6.035], [4.812, 2.735, 12.38], [5.966, 1.332, 10.262], [0.179, 8.973, 5.888], [4.008, 6.889, 5.051], [3.392, 2.081, 8.34], [5.607, 4.732, 5.422], [1.156, 4.02, 10.908], [7.649, 8.38, 6.227], [3.836, 6.4, 8.195], [9.908, 4.815, 5.916], [5.872, 1.86, 5.772], [9.46, 10.364, 11.071], [5.21, 6.528, 7.344], [1.281, 7.828, 9.587], [9.034, 2.726, 11.584], [7.77, 8.082, 7.837], [5.307, 6.767, 10.714], [9.279, 6.922, 9.722], [9.162, 8.438, 5.589], [3.307, 0.58, 7.717], [7.922, 6.796, 8.827], [9.641, 1.256, 11.898], [10.279, 3.758, 11.739], [0.934, 4.253, 5.811], [2.561, 4.068, 11.716], [4.21, 3.451, 8.603], [7.403, 1.255, 9.532], [6.778, 5.258, 14.734], [1.057, 9.274, 8.927], [4.289, 9.138, 12.249], [0.987, 2.714, 5.189], [4.631, 3.556, 10.11], [1.383, 4.032, 7.34], [1.86, 5.415, 5.178], [4.829, 0.07, 7.465], [1.172, 2.842, 9.786], [8.237, 2.531, 10.175], [2.594, 0.757, 6.262], [7.766, 3.491, 6.257], [6.385, 0.698, 12.882], [0.278, 0.039, 5.382], [2.464, 6.873, 5.648], [4.752, 9.246, 13.782], [0.528, 1.597, 7.571], [0.288, 6.802, 10.322], [1.073, 1.298, 6.041], [5.838, 6.586, 20.94], [0.373, 7.02, 11.918], [10.086, 7.636, 17.103], [3.359, 8.192, 24.222], [1.889, 8.195, 22.829], [9.619, 5.745, 16.536], [9.86, 8.203, 22.622], [3.361, 1.19, 24.222], [9.706, 0.636, 16.793], [3.754, 0.933, 15.067], [2.151, 9.152, 14.677], [2.214, 9.943, 24.643], [1.382, 3.962, 16.157], [3.36, 4.688, 24.22], [11.277, 2.941, 23.107], [8.485, 6.343, 20.658], [8.614, 4.693, 24.206], [4.658, 6.44, 24.592], [6.023, 6.442, 23.117], [9.862, 1.043, 20.502], [4.657, 9.941, 24.597], [11.112, 8.099, 18.946], [6.816, 6.401, 17.426], [7.304, 8.019, 13.786], [9.86, 1.192, 22.624], [8.143, -0.057, 17.672], [1.892, 4.69, 22.824], [6.021, 9.942, 23.119], [4.454, 8.204, 20.525], [10.938, 9.507, 16.766], [3.272, -0.424, 20.232], [3.484, 5.283, 18.378], [4.606, 8.196, 22.636], [4.47, 6.9, 16.114], [6.056, 9.317, 16.034], [3.325, 2.998, 20.387], [10.678, 2.886, 20.951], [7.136, 8.193, 22.823], [6.024, 2.941, 23.116], [4.226, 4.803, 20.497], [9.035, 3.6, 15.214], [7.138, 1.19, 22.83], [8.604, 9.758, 20.488], [11.279, 6.442, 23.105], [5.648, 0.234, 14.73], [9.911, 6.445, 24.575], [7.468, 9.94, 24.641], [8.613, 8.193, 24.208], [9.864, 4.694, 22.622], [6.496, 7.408, 15.704], [2.213, 2.942, 24.643], [9.909, 9.945, 24.585], [4.61, 1.189, 22.636], [11.128, 9.887, 20.934], [1.68, 9.757, 18.985], [11.007, 6.422, 21.029], [8.615, 1.191, 24.212], [11.275, 9.945, 23.109], [4.658, 2.938, 24.592], [7.049, -0.284, 19.298], [4.367, 1.322, 20.574], [7.138, 4.693, 22.822], [7.468, 2.946, 24.638], [2.216, 6.439, 24.638], [3.352, 6.558, 20.748], [9.908, 2.944, 24.578], [9.778, 8.025, 20.482], [4.61, 4.688, 22.636], [9.993, 4.763, 20.499], [1.892, 1.193, 22.827], [7.47, 6.444, 24.636], [5.734, 10.018, 21.024], [5.838, 2.911, 20.984], [8.039, 1.63, 19.854], [7.486, 3.654, 14.435], [8.36, 4.125, 19.452], [5.924, 4.77, 19.304], [10.789, 0.703, 18.733], [2.38, 6.231, 13.901], [8.155, 10.428, 10.118], [6.517, 2.278, 14.999], [8.714, 7.629, 18.656], [10.943, 4.707, 18.681], [9.659, 2.561, 17.37], [7.063, 6.567, 19.265], [3.226, 6.711, 17.385], [3.388, 8.082, 18.545], [9.29, 9.3, 12.324], [0.898, 1.218, 15.447], [6.815, 3.038, 17.506], [6.124, 8.299, 19.171], [8.457, 8.101, 15.946], [7.927, 3.31, 12.662], [2.814, 8.474, 12.131], [2.26, 0.12, 15.679], [8.787, -0.026, 14.87], [10.428, 4.178, 17.012], [1.579, 6.863, 16.746], [2.783, -0.004, 17.405], [1.588, 7.615, 13.311], [6.88, 3.057, 19.207], [10.379, 7.9, 14.43], [8.852, 8.847, 14.109]]}, "run_times": ["melt and quench of 2 cells with the learned potential PET-MAD, 64 runs (175 atoms): 2,221 to 6,387 s each on 4 vCPUs (AMD EPYC, Intel Xeon).", "r²SCAN relaxation, 128 runs (175 atoms): 112 to 1,471 s each on 16 vCPUs (AMD EPYC, Intel Xeon).", "HSE06 single point, 4 runs (175 atoms): 628 to 1,194 s each on 16 vCPUs (AMD EPYC, Intel Xeon)."]}